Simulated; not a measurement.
{"formula": "SrCaLa2", "space_group": "R3m", "property": "Bader charges", "method": {"name": "r²SCAN, with Bader's analysis of the density", "program": "our DFT code", "known_error": "In our tests on over 100 crystals, our DFT code's and VASP's mean charges of an element differed by 0.01 e in the median, and by about 0.3 e at most, in perchlorates, where our DFT code's match a calculation with all the electrons."}, "notes": ["Sites are numbered by element in the order of the structure's list, and are given only where an element's atoms differ by 0.05 e or more.", "A Bader charge is not an oxidation state: in a salt it's usually smaller, and in an alloy it also counts how the atoms share the space.", "Our own script averages the atoms' charges, and gives any maximum of the density on a bond between two like atoms of a non-metal or metalloid to those atoms.", "The remaining notes are on the crystal's structure and ground state.", "r²SCAN can give a metal moments that are too large, or that the real one lacks, and can choose the wrong order."], "caution": "Some of these results are doubtful; see the notes after them.", "structure": {"cell": {"a": 3.96, "c": 39.199}, "sites": [["Sr", "3a", 0, 0, 0], ["Ca", "3a", 0, 0, 0.2451], ["La", "3a", 0, 0, 0.4954], ["La", "3a", 0, 0, 0.7536]], "relaxed_in": "r²SCAN", "starting_structure": "a calculated one from the Alexandria database"}, "values": {"mean_charges_e": null}, "ground_state": {"method": "r²SCAN", "program": "our DFT code", "energy_above_hull_meV_per_atom": 36, "magnetic_order": "ferromagnetic", "kind_of_order_is_decided_in_this_method": false}, "notes_on_the_results": {"notes": ["A run for this analysis departs from the ground state's: the energy differs by over 25 meV per atom and a moment differs by 0.24 μB. So one of the two isn't converged, or they are in different states. For that reason its figures, which follow, don't count as the crystal's values.", "Bader charges, in e, as each element's mean: Sr +0.60, Ca +0.31 and La −0.45.", "Where an element's atoms differ, their charges by site are: La1 −0.51 and La2 −0.40.", "The atoms' regions have mean volumes, in Å³, of: Sr 36.0, Ca 38.3 and La 51.6.", "The remaining notes are on the crystal's structure and ground state.", "The magnetic order is undecided, since no order with opposed spins was tried."]}, "run_times": {"this_property": ["Our DFT code, r²SCAN single point with Bader charges, 2 runs (4 atoms, 1,352 k-points, spin-polarised): 1.7 to 4.1 min each on 16 vCPUs."]}}